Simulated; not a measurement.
{"formula": "Fr2CeCuCl6", "space_group": "Fm-3m", "property": "magnetic ground state among collinear orders", "method": {"name": "r²SCAN+U (U = 1 eV on Ce)", "program": "dft", "known_error": "On oxides and halides of Ce and uranium we have tested it on only two measured magnets, which are too few to give its error."}, "notes": ["The moments are spins alone, and a site's is that within a sphere whose radius is about 0.4 of its atom's shortest bond.", "The values with spin–orbit coupling rest on a further run, with no atom moved and the spins started along c. All the others leave it out. A small change in Ce's spin doesn't show that the coupling matters little.", "Nearly all the compounds of Fr from which the hull is built are copies of like elements' compounds, so a missing competing phase is likelier than usual.", "r²SCAN binds monovalent Cu in halides too weakly against divalent Cu and the metal, by 0.3 to 0.5 eV for each Cu atom in our tests against measurement. So it makes the real CuCl, CuBr and CuI unstable, and halides with less Cu too stable.", "The electrons with a U may settle in several states, and this is the lowest that a search found in this cell. The moment on Ce is the spin alone, without the orbital moment, which opposes the spin and is usually larger.", "In our tests on UO₂, CeO₂ and CeF₃, the gap in r²SCAN+U was about 1 to 3 eV too narrow (against the measured gaps in Chen and Kaltsoyannis, J. Phys. Chem. C 126, 11426, 2022; Lukens et al., Chemical Science, 2023; and Itoh et al., Journal of Luminescence, 2009)."], "caution": "Some of these results are doubtful; see the notes after them.", "values": {"magnetic_order": "ferromagnetic", "kind_of_order_is_decided_in_this_method": false, "net_moment_μB_per_formula_unit": 1.0, "magnetisation_T": 0.039, "site_moments_μB": {"Ce": 1.0}, "with_spin_orbit": {"sizes_of_spin_moments_μB": {"Ce": 0.99}, "net_spin_moment_μB_per_formula_unit": 0.99}, "without_it_on_the_same_k_points": {"sizes_of_spin_moments_μB": {"Ce": 1.0}, "net_spin_moment_μB_per_formula_unit": 1.0}}, "structure": {"cell": {"a": 10.656}, "sites": [["Fr", "8c", 0.25, 0.25, 0.25], ["Ce", "4a", 0, 0, 0], ["Cu", "4b", 0.5, 0.5, 0.5], ["Cl", "24e", 0.2594, 0, 0]], "relaxed_in": "r²SCAN+U (U = 1 eV on Ce)", "starting_structure": "a guess, made by putting other elements into another crystal's structure, with its cell estimated from like compounds, by learned potentials and a fit to DFT's volumes"}, "ground_state": {"method": "r²SCAN+U", "program": "dft", "energy_above_hull_meV_per_atom": 33}, "notes_on_the_results": {"notes": ["By their coarse meshes of k-points, the list's energies can be several meV off.", "The magnetic order is undecided, since the lowest states are too close to rank with confidence. One of them has opposed spins and no net moment, and the values are for another.", "No state is clearly lower than this one, of those found from five collinear starts. The list's distances and energies, per Ce, are from rougher runs with fewer k-points, on the structure relaxed from parallel spins. With the full k-points, and relaxed only where that promised a gain, the best other state lies 0.1 meV per Ce lower. That is so slight that parallel spins are shown by convention. The list leaves out the state without moments, which lies at +981. In the list, the states at +604 and +622 are metals."]}}